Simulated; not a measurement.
{"formula": "BiHfIrO6", "space_group": "P-31c", "property": "plasma frequency and Fermi velocity", "method": {"name": "r²SCAN", "program": "The DFT code and BoltzTraP2 26.3.1", "known_error": "In our tests on 28 metals, its plasma frequencies missed the measured ones by 13% in the median and were mostly too high, most of all in the magnets Fe and FeSn, at 1.7 and 2.6 times the measured."}, "notes": ["BoltzTraP2 interpolated the bands from 767 irreducible k-points. The sums over the Fermi surface are at 300 K, without spin–orbit coupling. The plasma frequency is Drude's, unscreened. All electrons are taken to have one mean free path λ, which isn't calculated. Correlations that make electrons heavier are left out.", "These are the figures of the magnetic order that is given, and can change much with that order.", "The remaining notes are on the crystal's structure and ground state.", "Without a U, r²SCAN can turn an insulating oxide or halide with moments into a metal.", "The magnetic orders were compared without spin–orbit coupling, which is strong on Ir, and can change which is lowest.", "r²SCAN can give a metal moments that are too large, or that the real one lacks, and can choose the wrong order."], "caution": "Some of these results are doubtful; see the notes after them.", "structure": {"cell": {"a": 5.308, "c": 9.919}, "sites": [["Bi", "2b", 0, 0, 0], ["Hf", "2c", "1/3", "2/3", 0.25], ["Ir", "2d", "2/3", "1/3", 0.25], ["O", "12i", 0.0154, 0.3686, 0.639]], "relaxed_in": "r²SCAN", "starting_structure": "a calculated one from the Alexandria database"}, "values": {"plasma_frequency_eV": 1.08, "rms_fermi_velocity_1e5_m_per_s": 1.59, "resistivity_times_mean_free_path_1e-16_ohm_m2": 71.5, "lowest_plasma_frequency_eV": 1.03, "highest_plasma_frequency_eV": 1.17, "resistivity_times_mean_free_path_along_best_axis_1e-16_ohm_m2": 62.9, "resistivity_times_mean_free_path_along_worst_axis_1e-16_ohm_m2": 76.8, "spin_polarisation_of_current_percent": -100}, "ground_state": {"method": "r²SCAN", "program": "dft", "energy_above_hull_meV_per_atom": 107, "magnetic_order": "ferromagnetic"}, "notes_on_the_results": {"notes": ["The plasma frequency is 1.03 eV in the ab plane and 1.17 along c, with a root mean square of 1.08.", "The resistivity times λ is 76.8 × 10⁻¹⁶ Ω m² in the ab plane and 62.9 along c, with a harmonic mean of 71.5.", "The mean plasma frequency is 0.02 eV for the majority spin and 1.08 eV for the minority spin, which add in squares. In these sums the two spins have 0.00 and 0.24 states per eV and atom. With one relaxation time, the current's spin polarisation is 100%, in favour of the minority spin.", "In this method it has few carriers, whose number rests on a slight overlap of the bands, so these figures are only rough.", "The remaining notes are on the crystal's structure and ground state.", "The Ir ions lie on a symmetry axis and, by a rough count from the net moment, may have their d level partly filled. Uniform strains that split it led to no clearly lower state, but no run started from a Jahn–Teller distortion that alternates from ion to ion. So r²SCAN could have missed a gap that needs such a distortion, or an order of the orbitals or charges.", "Spin–orbit coupling takes the ground state's density of states at the Fermi level from 0.27 to 0.21 per eV per atom."]}, "run_times": {"this_property": ["r²SCAN single point with band energies, 8 runs (18 atoms, 600 k-points, spin-polarised): from 18 s (bands at 50 k-points) to 73 s (bands at 320 k-points) on 16 vCPUs (AMD EPYC), summing to 6.4 min.", "BoltzTraP2, band interpolation and Boltzmann transport, 4 runs (18 atoms, 9 bands): from 2 s (50 irreducible k-points) to 5 s (767 irreducible k-points) on 4 vCPUs (AMD EPYC), summing to 13 s.", "Together these used 1.7 vCPU-hours."]}}